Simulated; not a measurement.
{"formula": "VNCl4", "space_group": "P-1", "property": "band gap under pressure", "method": {"name": "r²SCAN+U+rVV10 (U = 1 eV on V), from cells of slightly less and more volume with the shape and atoms relaxed, at 0 K", "program": "dft", "known_error": "In our tests of r²SCAN on nine mostly stiff crystals without moments, the gap's dE/d ln V was on average 1.0 eV from the measured one and its dE/dP 7 meV per GPa, though a soft crystal's error per GPa can be many times that."}, "notes": ["Its molecules, chains or layers are only weakly bound to one another, so the modulus, and any slope per GPa, is rough.", "The remaining notes are on the crystal's structure and ground state.", "In our tests on five chlorides and bromides, the gap in r²SCAN with a U was up to 1.5 eV too narrow."], "caution": "Some of these results are doubtful; see the notes after them.", "values": {"gap_slope_with_pressure_meV_per_GPa": -91.8, "gap_slope_with_log_volume_eV": 1.16, "least_direct_gap_slope_with_log_volume_eV": 0.87, "hydrostatic_bulk_modulus_GPa": 12.6}, "structure": {"cell": {"a": 5.886, "b": 7.061, "c": 7.564, "alpha": 108.3, "beta": 95.29, "gamma": 112.06}, "sites": [["V", "2i", 0.2348, -0.0012, 0.3457], ["N", "2i", 0.4085, 0.148, 0.2408], ["Cl", "2i", 0.0181, 0.2058, 0.4471], ["Cl", "2i", 0.0571, 0.2681, 0.909], ["Cl", "2i", 0.4008, 0.6924, 0.8404], ["Cl", "2i", 0.4529, 0.7742, 0.3443]], "relaxed_in": "r²SCAN+U+rVV10 (U = 1 eV on V)", "starting_structure": "a calculated one from the Materials Project"}, "ground_state": {"method": "r²SCAN+U+rVV10", "program": "dft", "energy_above_hull_meV_per_atom": 329, "band_gap_eV": 1.61, "magnetic_order": "none"}, "notes_on_the_results": {"notes": ["With 2% less and more volume (steps of 0.02 in ln V), and the shape and atoms relaxed, the pressure changes by +0.28 and −0.23 GPa, which is a bulk modulus of 12.6 GPa. Each 1% of volume changes a by 0.09%, b by 0.72% and c by 0.37%, and the angles too.", "The r²SCAN+U+rVV10 gap changes by −24 meV when squeezed and by +23 meV when stretched, so dE/d ln V is 1.16 eV and dE/dP is −91.8 meV per GPa.", "The least direct gap changes by −18 meV when squeezed and by +17 meV when stretched, so its dE/d ln V is 0.87 eV and its dE/dP is −69.2 meV per GPa.", "A slope of under 1 eV in the volume is within the method's error, so even its sign is unsure."]}, "run_times": {"this_property": ["r²SCAN+U+rVV10 relaxation in a fixed cell, 11 runs (12 atoms, 160 k-points): from 14 s (1 step) to 31 s (5 steps) on 16 vCPUs (AMD EPYC), summing to 4.2 min.", "r²SCAN+U+rVV10 single point with band energies, 3 runs (12 atoms, 160 k-points, bands at 70 k-points): 9 to 13 s each on 16 vCPUs (AMD EPYC), summing to 31 s.", "Together these used 75 vCPU-minutes."]}}